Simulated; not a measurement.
{"property": "core-level binding energies and their shifts (XPS)", "surface": "hydroxylated monoclinic HfO₂(-111), with 2.3 terminal OH and 2.3 bridging OH per nm²", "species": "XeF2 (xenon difluoride), adsorbed whole. 1 of its F is bonded to 1 Hf of the surface.", "structure_from": "r²SCAN+rVV10 in our DFT code relaxed it, after a search with a learned potential. It's the lowest structure found in which the adsorbate stays whole, but the search also met a lower product of a reaction. In that functional it lies at -1.05 eV from the clean slab and the free adsorbate.", "series": ["Core levels after adsorption of fluorinating gases on hydroxylated monoclinic HfO₂(-111), with 2.3 terminal OH and 2.3 bridging OH per nm², changing the gas", "Core levels after adsorption of XeF2 on hydroxylated crystalline oxides, changing the oxide", "Core levels after adsorption of XeF2 on hydroxylated HfO₂, changing its form and face", "Core levels after adsorption of XeF2 on the metals, nitrides and oxides that meet in selective deposition, changing the surface", "Core levels after adsorption of XeF2 on monoclinic HfO₂(-111), changing how the surface is ended"], "slab": "The slab was cut from the bulk crystal, with 3 trilayers, of which the lowest is held. Water was split on it, at places that were sought with the learned potential PET-MAD and ranked in r²SCAN+rVV10. Its back has the same ending, which is held too. Here its cell has 12 H, 78 O, 36 Hf, Xe and 2 F in all, on 1.31 nm², which makes 0.76 of the added species per nm². A terminal OH can lean over to bridge two Hf at almost no change of energy, so an adsorbate can move it. On the like face of ZrO₂ every OH is bridging.", "definition": "A binding energy is the energy that takes one electron out of that atom's core shell, with the other electrons relaxed and the nuclei held, as in the main line of an X-ray photoelectron spectrum (XPS). It counts from the clean face's vacuum level, with the substrate's own lines held where they are on the clean face, as spectra are aligned in practice. A measured spectrum counts from the sample's Fermi level, and so lies several eV lower, so it's the distances between the lines here, the substrate's included, that compare with one. A shift is this line less the other, so that a positive one is a higher binding energy. Its initial-state part is the change in the depth of the shell's Kohn–Sham level without a hole, and its final-state part is the rest, which is negative where the hole is better screened. Satellites, multiplets and vibrations are left out.", "method": "Plane-wave PAW DFT in VASP 6.6.1, in r²SCAN, HSE06 and PBEsol, all on that one structure, with a cutoff of 450 eV, real-space projectors, Gaussian smearing of 0.05 eV, the Γ point, and the Coulomb kernel cut off across the vacuum. The PAW files are H, O, Hf_sv_GW, Xe_GW and F. Each energy is the difference of two self-consistent total energies, with and without the hole (ΔSCF). The hole is spherical and has no spin, and the rest of the core is frozen. The runs have no spin. The electron leaves the slab. Our own classical correction turns the thin slab, with a hole in every cell, into a thick solid with one hole. It treats the hole as a charge in a layered dielectric (after Komsa and Pasquarello, Phys. Rev. Lett. 110, 095505, 2013), whose permittivity is the slab's own answer to a field in r²SCAN. With a hole the bands' fillings are held, with few or no empty bands, so VASP's warnings of too few bands and of their order are expected. The energy is minimised until a step gains under 3 meV, or for at most 16 steps (twice, if those still gain over 30), in PBEsol from the ground state's orbitals, and then in each other functional from the last one's. That aims at the state which grows out of the ground state, though where the hole pulls an empty level down, electrons can drift into it. Charges are Bader's, from critic2, and count the hole's own. They're only a rough guide to a shift, since a hole makes its atom's basin swell, and the border between two atoms of one element moves easily. So a species' gain of Bader electrons overstates what the hole draws from the slab, most of all where its atom is bonded to the surface. A bond here is a distance within about 0.4 Å of the sum of two covalent radii.", "scale": "The calculation gives only differences, so each functional is made to match one measured line of each element, which no shift depends on: F 1s at 694.31 eV in HF gas (as given by Beach, 1985); Xe 3d5/2 at 676.7 eV in Xe gas (as given by Schippers et al., 2014); Hf 4f7/2 at 14.2 eV from the Fermi level in hafnium (as given by the X-Ray Data Booklet), with HSE06 made to match r²SCAN on HfCl4 gas instead; O 1s at 539.9 eV in H2O gas (as given by Ozaki et al., 2016). ", "known_errors": "Our lab check was on OH, water and small molecules on oxides, half of them on TiO₂. r²SCAN missed 14 measured shifts between two lines of one element in one sample by 0.30 eV on average, or 11% of their mean size (HSE06 by 0.31 eV and PBEsol by 0.29 eV), and by 1.1 at most, and had the right sign in 14 of the 14 of 0.2 eV or more. It missed 4 distances between lines of unlike elements by 0.34 eV on average, or 0.16% (HSE06 by 0.26 eV and PBEsol by 0.53 eV), and by 0.5 at most. That met our own marks. It had no case like this one, with such a species on this sort of substrate, so these values' errors may be larger. A transition metal's own line in a compound is less sure: r²SCAN missed 6 measured shifts of Ti, Cr, Fe and Co between gases by 0.45 eV on average, or 18% (HSE06 by 0.30 eV). The scale of Hf is set in a metallic crystal, and carries over to other materials less well. On such scales r²SCAN's binding energies of gases were off from measurements by -0.1 to +0.1 eV for Sn, -1.2 to -0.3 eV for Ti, -1.1 to -0.3 eV for Cr, +0.3 to +0.4 eV for Fe and +0.2 to +0.9 eV for Co (at most 0.3%), and no other element was tested. A distance between such a line and another element's has that error too, and shifts between like compounds should be surer. On the molecules by which we chose the PAW files, r²SCAN's shifts differed on average from those of all-electron PySCF, whose whole core relaxes, by 0.03 eV for F (3%; 8 molecules; 0.01 eV in the final-state part alone), 0.04 eV for Xe (1%; 2 molecules; 0.05 eV in the final-state part alone), 0.04 eV for Hf (2%; 3 molecules; 0.25 eV in the final-state part alone) and 0.03 eV for O (2%; 8 molecules; 0.05 eV in the final-state part alone). In tests on a few insulators and semiconductors, a line moved by 0.03 eV on average and 0.16 at most with the holes twice as far apart, at the same coverage (21 holes, in PBEsol); by 0.03 eV on average and 0.10 at most with a thicker slab (9 holes, in PBEsol); by 0.01 eV on average and 0.08 at most with a finer k-mesh (15 holes, in PBEsol); by 0.03 eV on average and 0.13 at most with a cutoff of 600 eV and exact projectors (9 holes, in r²SCAN). Between our thin slabs of one compound, the distance of the substrate's own lines from each other varies by up to about 0.4 eV (0.7 in SrTiO₃). No shift of a surface species from a free molecule was checked against measurements, and such a one also has the error of the face's vacuum level. The lines are for this coverage, and include the field of the species in the other cells. In three PBEsol tests outside metals, a quarter of the coverage moved a line by 0.14 to 0.37 eV, or 14 to 27% of the species' change to the vacuum level. A line also depends on its structure: bonds 0.02 Å shorter moved one molecule's Hf 4f by 0.22 eV.", "substrate": {"about": "Its own lines are of a hole on one atom near the clean slab's middle, which is only 5 Å under its outermost atoms, moved by their initial-state shifts to the mean of that element's atoms there.", "binding_energy_eV": {"Hf 4f7/2": {"r²SCAN": 21.33, "HSE06": 21.31, "PBEsol": 20.97}, "O 1s": {"r²SCAN": 535.2, "HSE06": 535.2, "PBEsol": 535.35}}, "standard_deviation_of_those_atoms'_levels_in_r²SCAN_eV": {"Hf": 0.05, "O": 0.21}, "electronic_permittivity_in_the_slab's_middle_in_r²SCAN": 4.5, "change_of_the_vacuum_level_from_the_clean_face's_in_r²SCAN_eV": -0.19}, "lines": [{"line": "F 1s", "atom": "F1", "which_is": "F in XeF2, bonded to Xe, and to Hf of the surface", "atoms_like_it_with_itself": 1, "bond_lengths_ang": {"Xe": [2.08], "surface Hf": [2.26]}, "height_over_the_clean_face's_outermost_heavy_atom_ang": 0.4, "doubt": "Its energy was slow to settle, probably as electrons drifted into a level that the hole pulls down. So every functional's value may include some or all of that transfer, and a measured line may be split, or lie higher. ", "binding_energy_eV": {"r²SCAN": 690.58, "HSE06": 690.59, "PBEsol": 690.57}, "shifts": [{"from": "free XeF2's F bonded to Xe", "eV": {"r²SCAN": -0.76, "HSE06": -0.63, "PBEsol": -0.89}, "initial-state_part_in_r²SCAN_eV": 0.93, "final-state_part_in_r²SCAN_eV": -1.69}], "in_r²SCAN": {"bader_charge_without_and_with_the_hole_e": [-0.66, -0.02], "species'_gain_of_bader_electrons_with_the_hole": 0.27, "correction_for_the_hole's_images_already_included_eV": 2.56}}, {"line": "Xe 3d5/2", "atom": "Xe2", "which_is": "Xe in XeF2, bonded to 2 F", "atoms_like_it_with_itself": 1, "bond_lengths_ang": {"F": [1.97, 2.08]}, "height_over_the_clean_face's_outermost_heavy_atom_ang": 1.6, "binding_energy_eV": {"r²SCAN": null, "HSE06": null, "PBEsol": null}}, {"line": "F 1s", "atom": "F3", "which_is": "F in XeF2, bonded to Xe", "atoms_like_it_with_itself": 1, "bond_lengths_ang": {"Xe": [1.97]}, "height_over_the_clean_face's_outermost_heavy_atom_ang": 2.7, "rerun": "So r²SCAN and HSE06 were run again from r²SCAN's own ground state, which stops sooner, with less of that transfer, and those are the values here. Where a transfer is real, the first value may be the better one. PBEsol's correction for the images takes the new dipole too. At first r²SCAN gave 690.07 eV.", "doubt": "Its energy was slow to settle, probably as electrons drifted into a level that the hole pulls down. So every functional's value may include some or all of that transfer, and a measured line may be split, or lie higher. ", "binding_energy_eV": {"r²SCAN": 690.26, "HSE06": 690.42, "PBEsol": 690.16}, "shifts": [{"from": "free XeF2's F bonded to Xe", "eV": {"r²SCAN": -1.08, "HSE06": -0.8, "PBEsol": -1.3}, "initial-state_part_in_r²SCAN_eV": 0.82, "final-state_part_in_r²SCAN_eV": -1.9}], "in_r²SCAN": {"bader_charge_without_and_with_the_hole_e": [-0.56, 0.03], "species'_gain_of_bader_electrons_with_the_hole": 0.47, "correction_for_the_hole's_images_already_included_eV": 2.71}}, {"line": "Hf 4f7/2", "atom": "Hf4", "which_is": "surface Hf bonded to 6 O, and to F of the species", "atoms_like_it_with_itself": 1, "bond_lengths_ang": {"O": [2.03, 2.13, 2.13, 2.13, 2.19, 2.24], "species F": [2.26]}, "height_over_the_clean_face's_outermost_heavy_atom_ang": -1.8, "binding_energy_eV": {"r²SCAN": 21.56, "HSE06": 21.55, "PBEsol": 21.19}, "shifts": [{"from": "the substrate's own line", "eV": {"r²SCAN": 0.23, "HSE06": 0.25, "PBEsol": 0.22}, "initial-state_part_in_r²SCAN_eV": 0.16, "final-state_part_in_r²SCAN_eV": 0.07}], "in_r²SCAN": {"bader_charge_without_and_with_the_hole_e": [2.67, 2.82], "correction_for_the_hole's_images_already_included_eV": 2.29}}], "agreement_of_the_functionals": {"shifts_whose_sign_they_agree_on": 3, "shifts_whose_sign_they_disagree_on": 0, "their_mean_span": "0.26 eV, or 38% of the shifts' mean size"}, "clean_face's_top_atoms'_binding_energies_in_r²SCAN_eV": ["Hf bonded to 7 O, 1.9 Å deep: 21.28", "Hf bonded to 7 O, 2.2 Å deep: 21.59", "Hf bonded to 6 O, 1.9 Å deep: 21.52"], "structure": {"about": "In Å, with z along the outward normal. The atoms with lines are numbered, and the rest of the species and the slab's nearest atoms follow.", "cell_ang": [[11.87, 0.0, 0.0], [-4.945, 11.033, 0.0], [0.0, 0.0, 24.0]], "atoms": ["F1 0.00 0.00 0.00", "Xe2 1.42 1.02 1.14", "F3 2.69 1.99 2.27", "Hf4 -0.27 0.12 -2.24", "O -0.19 -0.08 -4.26", "O 0.85 -1.69 -2.38", "O 1.77 0.71 -2.13", "O -1.51 -1.47 -1.59", "O -0.68 2.21 -1.73", "O -2.31 0.58 -3.02", "H -2.25 1.84 0.13", "O 2.59 -1.68 -0.39", "O 1.95 3.33 -1.04", "Hf 2.84 -1.15 -2.35", "Hf -1.97 0.71 -5.13", "Hf -3.28 -1.41 -2.64", "Hf -0.41 -3.29 -2.11", "Hf -2.76 2.53 -2.33"]}, "run_times": ["the ground state of a slab in VASP, in PBEsol and then r²SCAN and then HSE06, with its answer to a field (129 atoms): 3,203 s on 16 vCPUs (AMD EPYC).", "a core hole of a slab in VASP, in PBEsol and then r²SCAN and then HSE06, 4 runs (129 atoms): 2,517 to 2,824 s each on 16 vCPUs (AMD EPYC).", "a core hole of a slab in VASP, in r²SCAN and then HSE06 (129 atoms): 2,498 s on 16 vCPUs (AMD EPYC)."]}